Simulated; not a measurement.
{"formula": "Pd15PtIn4", "space_group": "P4/mmm", "property": "electric field gradients and quadrupole couplings", "method": {"name": "r²SCAN", "program": "our DFT code", "known_error": "These runs use's own PAW data, which differ from the ground state's."}, "notes": ["The gradients are for atoms at rest. Vzz is the tensor's principal value of largest size. A coupling is the size of eQVzz/h, for the isotope's tabulated quadrupole moment Q (Stone, IAEA, INDC(NDS)-0833, 2021). A site's number counts its element's sites in the structure's order.", "Spin–orbit coupling is left out, which can move the gradients at and beside Pt and In. In our tests it moved some heavy elements' by next to nothing, and Bi's in Bi₂Se₃ by over half.", "We haven't compared a gradient at Pt with measurement, so the known error doesn't cover it."], "caution": "Some of these results are doubtful; see the notes after them.", "values": {"sites": {"Pd1": {"Vzz_1e21_V_per_m2": null}, "Pd2": {"Vzz_1e21_V_per_m2": -4.16, "asymmetry": 0.22, "isotope": "105Pd", "quadrupole_coupling_size_MHz": 66.3, "highest_NQR_line_MHz": 19.7}, "Pd3": {"Vzz_1e21_V_per_m2": -4.2, "asymmetry": 0.0, "isotope": "105Pd", "quadrupole_coupling_size_MHz": 67.1, "highest_NQR_line_MHz": 20.1}, "Pd4": {"Vzz_1e21_V_per_m2": -5.12, "asymmetry": 0.0, "isotope": "105Pd", "quadrupole_coupling_size_MHz": 81.7, "highest_NQR_line_MHz": 24.5}, "Pd5": {"Vzz_1e21_V_per_m2": -1.79, "asymmetry": 0.89, "isotope": "105Pd", "quadrupole_coupling_size_MHz": 28.5, "highest_NQR_line_MHz": 7.68}, "Pd6": {"Vzz_1e21_V_per_m2": -4.52, "asymmetry": 0.07, "isotope": "105Pd", "quadrupole_coupling_size_MHz": 72.2, "highest_NQR_line_MHz": 21.6}, "Pt": {"Vzz_1e21_V_per_m2": -7.6, "asymmetry": 0.0, "Vzz_axis": "along c"}, "In1": {"Vzz_1e21_V_per_m2": null}, "In2": {"Vzz_1e21_V_per_m2": null}}}, "structure": {"cell": {"a": 3.976, "c": 19.949}, "sites": [["Pd", "1a", 0, 0, 0], ["Pd", "2e", 0, 0.5, 0.5], ["Pd", "2g", 0, 0, 0.1961], ["Pd", "2g", 0, 0, 0.3983], ["Pd", "4i", 0, 0.5, 0.0971], ["Pd", "4i", 0, 0.5, 0.2974], ["Pt", "1c", 0.5, 0.5, 0], ["In", "2h", 0.5, 0.5, 0.1974], ["In", "2h", 0.5, 0.5, 0.3992]], "relaxed_in": "r²SCAN", "starting_structure": "a calculated one from the Alexandria database"}, "ground_state": {"method": "r²SCAN", "program": "our DFT code", "energy_above_hull_meV_per_atom": 25, "magnetic_order": "none"}, "notes_on_the_results": {"notes": ["In 10²¹ V/m², Vzz comes out as −1.22 (asymmetry 0.00) at Pd1, −0.44 (asymmetry 0.00) at In1 and +0.16 (asymmetry 0.00) at In2. That isn't given as a value, since it changes much with the k-points.", "By Löwdin's projections in our DFT code, Pt's d orbitals hold 9.03 electrons, and dxy + dx²−y² − (dxz + dyz)/2 − dz² is −0.09, with z along the axis of Vzz. These counts move charge from anions to cations, so they compare only between sites with like neighbours, and to about 0.03 electron. A positive imbalance makes Vzz more positive, but uneven p orbitals, which aren't counted, often outweigh it.", "The gradient at Pd2, Pd3, Pd4, Pd5, Pd6 and Pt is what is left of large parts that cancel. In our repeats of gradients over 0.3 × 10²¹ V/m² that passed our other checks, our DFT code's and VASP's sizes differed by over a quarter at 3 of 36 sites of Pd.", "At Pd2, Pd3, Pd4, Pd5 and Pd6, a coarser mesh of k-points may change the gradient by up to a quarter, or by 0.04 × 10²¹ V/m² where it is small.", "Where the asymmetry is near 1, Vzz's sign and axis say little."]}, "run_times": {"this_property": ["Our DFT code, r²SCAN single point with electric field gradients (20 atoms, 576 k-points): 56 s on 4 vCPUs (Intel Xeon).", "Our DFT code, r²SCAN single point with electric field gradients on a coarser k-mesh as a check (20 atoms, 324 k-points): 2.1 min on 4 vCPUs (Intel Xeon).", "Our DFT code, r²SCAN single point (20 atoms, 676 k-points): 51 s on 16 vCPUs (Intel Xeon).", "Together these used 26 vCPU-minutes."]}}